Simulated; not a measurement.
{"formula": "Eu2Sn2O7", "space_group": "Fd-3m", "property": "band gap and magnetic moments under pressure", "method": {"name": "r²SCAN, from cells of slightly less and more volume with the shape and atoms relaxed, at 0 K", "program": "dft", "known_error": "In our tests of r²SCAN on nine mostly stiff crystals without moments, the gap's dE/d ln V was on average 1.0 eV from the measured one and its dE/dP 7 meV per GPa, though a soft crystal's error per GPa can be many times that, and those tests say nothing of a magnet's slopes."}, "notes": ["The slopes leave out spin–orbit coupling, which can change them.", "The remaining notes are on the crystal's structure and ground state.", "r²SCAN puts Eu's filled 4f levels too high, which narrows the gap of a compound of divalent Eu or closes it, and its volume can be 5% too small. It also binds trivalent Eu too weakly, by about 0.6 eV for each Eu atom beyond its usual error, in our test against measurement.", "Beside the open 4f shell of trivalent Ce, Eu or Yb, the gap in r²SCAN usually opens at the 4f levels, and was 4 to 8 times too narrow in our tests on five oxides.", "r²SCAN can choose the wrong magnetic order, or give one to a crystal that really has none."], "caution": "Some of these results are doubtful; see the notes after them.", "structure": {"origin_choice": 2, "cell": {"a": 10.507}, "sites": [["Eu", "16c", 0, 0, 0], ["Sn", "16d", 0.5, 0.5, 0.5], ["O", "8a", 0.125, 0.125, 0.125], ["O", "48f", 0.4153, 0.125, 0.125]], "relaxed_in": "r²SCAN", "starting_structure": "a calculated one from the Materials Project"}, "values": {"gap_slope_with_pressure_meV_per_GPa": 5.2, "gap_slope_with_log_volume_eV": -0.91, "least_direct_gap_slope_with_log_volume_eV": -0.91, "log_moment_slope_with_log_volume": 0.17, "hydrostatic_bulk_modulus_GPa": 175}, "ground_state": {"method": "r²SCAN", "program": "dft", "energy_above_hull_meV_per_atom": 0, "band_gap_eV": 0.45, "band_gap_with_spin_orbit_eV": 0.41, "magnetic_order": "ferromagnetic"}, "notes_on_the_results": {"notes": ["With 2% less and more volume (steps of 0.02 in ln V), and the shape and atoms relaxed, in the same magnetic order, the pressure changes by +3.66 and −3.33 GPa, which is a bulk modulus of 175 GPa.", "The r²SCAN gap changes by +17 meV when squeezed and by −19 meV when stretched, so dE/d ln V is −0.91 eV and dE/dP is 5.2 meV per GPa.", "The gap stays direct, so the least direct gap has nearly the same slope.", "The integral of the spin density's size, which is 1.16 μB per atom, changes by −0.33% when squeezed and by +0.35% when stretched, so d ln m/d ln V is 0.17. The net moment doesn't change.", "A slope of under 1 eV in the volume is within the method's error, so even its sign is unsure.", "The remaining notes are on the crystal's structure and ground state.", "Its Eu has a moment of about 6 μB, which marks it as trivalent, or nearly so. The real trivalent ion has no moment in its ground state, since its orbital moment, which is left out here, cancels its spin. r²SCAN also puts its one empty majority-spin 4f level at or just above the Fermi level, which closes any real gap or makes it far too narrow."]}, "run_times": {"this_property": ["r²SCAN relaxation in a fixed cell, 3 runs (22 atoms, 5×5×5 k-mesh, spin-polarised): from 15 s to 30 s (both of those: 3 steps) on 16 vCPUs (AMD EPYC), summing to 75 s.", "r²SCAN single point with band energies, 3 runs (22 atoms, 5×5×5 k-mesh, bands at 8 k-points, spin-polarised): 10 to 16 s each on 16 vCPUs (AMD EPYC), summing to 38 s.", "Together these used 30 vCPU-minutes."]}}